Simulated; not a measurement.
{"formula": "ZrVO4", "space_group": "P2_1/c", "property": "orbital make-up of the electronic states", "method": {"name": "r²SCAN+U (U = 1 eV on V), with Löwdin's projections of the states", "program": "our DFT code", "known_error": "In our tests on eleven compounds of Cr to Ni, VASP's U, which acts on other orbitals than our DFT code's, gave the d states 1 to 9 points more of the valence edge, in one made the lowest empty state another band's, and moved the d states' centre up by up to 0.4 eV and the anion's p down by up to 0.6 in the five where those were compared, while another choice of orbitals often changes a share by 10 to 60% of itself."}, "notes": ["Our DFT code projects the states on free atoms' orbitals, made orthogonal by Löwdin's method, and our own script averages over energy, so counts and shares are approximate.", "A shell's centre is the mean energy of the middle 80% of its filled states, over all its element's atoms, and its marks are the means around their 10% and 90% points. Its count includes its share of the bonds, so a formally empty shell has one too.", "What a shell has below the lowest energy that is counted, as in the 2s bands of N, O and F, is left out, so its count can be short.", "Energies are from the valence-band top, and states are counted down to −12 eV. A shell may have gaps between its marks, so its centre is a mean and needn't be a level. Weight in a distant band can pull a mark far out, and the centre too.", "The U lowers the filled states of the shell that it acts on and raises the empty ones, so these figures depend on its size.", "The shares of the highest filled and the lowest empty state are means over any states that are degenerate with them. Those within 0.3 eV can differ, since a flatter band nearby can outweigh that state.", "The rest of the states lies in shells that aren't named, such as most elements' outer s, or in no orbital, as between the atoms. Most metals' empty p shells aren't projected on, so their neighbours' counts and shares take in part of that weight.", "The remaining notes are on the crystal's structure and ground state.", "r²SCAN+U can choose the wrong magnetic order, or give one to a crystal that really has none.", "A U can give moments to a compound with one d electron that really has none, as it does the metal SrVO₃, and VO₂, whose ions really pair."], "caution": "The crystal's structure or ground state is in some doubt; see the notes after the results.", "values": {"filled_shells": {"Zr 4d": {"electrons_per_atom": 1.7, "centre_eV": -4.29, "lower_mark_eV": -5.6, "upper_mark_eV": -2.2}, "V 3d": {"electrons_per_atom": 2.9, "centre_eV": -3.17, "lower_mark_eV": -5.4, "upper_mark_eV": -0.1}, "O 2p": {"electrons_per_atom": 4.9, "centre_eV": -3.27, "lower_mark_eV": -5.2, "upper_mark_eV": -1.5}}, "shares_within_0.3_eV_of_the_valence_band_top_percent": {"V 3d": 69, "O 2p": 27, "Zr 4d": 2, "the rest": 3}, "shares_within_0.3_eV_of_the_conduction_band_bottom_percent": {"V 3d": 86, "O 2p": 11, "Zr 4d": 1, "the rest": 1}, "shares_of_the_highest_filled_state_percent": {"V 3d": 69, "O 2p": 26, "Zr 4d": 2, "the rest": 3}, "shares_of_the_lowest_empty_state_percent": {"V 3d": 90, "O 2p": 8, "Zr 4d": 1, "the rest": 1}}, "structure": {"cell": {"a": 5.568, "b": 4.684, "c": 5.591, "beta": 111.69}, "sites": [["Zr", "2a", 0, 0, 0], ["V", "2d", 0.5, 0, 0.5], ["O", "4e", 0.1617, 0.1743, 0.3641], ["O", "4e", 0.3677, 0.7141, 0.66]], "relaxed_in": "r²SCAN+U (U = 1 eV on V)", "starting_structure": "a calculated one from the Alexandria database"}, "ground_state": {"method": "r²SCAN+U", "program": "our DFT code", "energy_above_hull_meV_per_atom": 92, "magnetic_order": "antiferromagnetic"}, "notes_on_the_results": {"notes": ["The remaining notes are on the crystal's structure and ground state.", "Another structure of this formula, one from Alexandria in space group P2/c, lies 86 meV per atom below the crystal.", "The electrons with a U may settle in several states, and this is the lowest that a search found in this cell."]}, "run_times": {"this_property": ["Our DFT code, r²SCAN+U single point with density of states (24 atoms, 108 k-points, 720-point k-mesh for the density of states, spin-polarised): 2.1 min on 16 vCPUs (AMD EPYC)."]}}